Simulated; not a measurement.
{"formula": "NbSe2", "space_group": "P6_3/mmc", "property": "electric field gradients and quadrupole couplings", "method": {"name": "r²SCAN+rVV10", "program": "dft", "known_error": "In our tests on 74 crystals, none a known magnet or with a U, 83 quadrupole couplings lay typically 10% from the measured ones, but small ones can be far off, and in four salts with nearly degenerate d orbitals Fe's Mössbauer splittings were mostly 1.6 to 3 times too large."}, "notes": ["The gradients are for atoms at rest. Vzz is the tensor's principal value of largest size. A coupling is the size of eQVzz/h, for the isotope's tabulated quadrupole moment Q (Stone, IAEA, INDC(NDS)-0833, 2021).", "The gradients are those of the magnetic state, whose order, uneven filling of the orbitals or slight distortion can give a site a gradient or an asymmetry that the structure's symmetry forbids. Where it makes a site's atoms differ, the largest is given. An NQR line leaves out the hyperfine field of that order, which would split it.", "The remaining notes are on the crystal's structure and ground state.", "r²SCAN+rVV10 can give a metal moments that are too large, or that the real one lacks, and can choose the wrong order."], "caution": "Some of these results are doubtful; see the notes after them.", "values": {"sites": {"Nb": {"Vzz_1e21_V_per_m2": -7.69, "asymmetry": 0.0, "Vzz_axis": "along c", "isotope": "93Nb", "quadrupole_coupling_size_MHz": 59.5, "highest_NQR_line_MHz": 9.91}, "Se": {"Vzz_1e21_V_per_m2": -5.9, "asymmetry": 0.0}}}, "structure": {"cell": {"a": 3.475, "c": 12.811}, "sites": [["Nb", "2b", 0, 0, 0.25], ["Se", "4f", "1/3", "2/3", 0.12]], "relaxed_in": "r²SCAN+rVV10", "starting_structure": "a measured one from the Crystallography Open Database"}, "measured": ["The measured quadrupole coupling of its Nb atoms is about 62 MHz, for ⁹³Nb, above the charge-density-wave transition, by nuclear magnetic resonance (quoted by Gomez et al., arXiv:1505.00839, 2015)."], "ground_state": {"method": "r²SCAN+rVV10", "program": "dft", "energy_above_hull_meV_per_atom": 0, "magnetic_order": "ferromagnetic", "kind_of_order_is_decided_in_this_method": false}, "notes_on_the_results": {"notes": ["By Löwdin's projections, Nb's d orbitals hold 4.07 electrons, and dxy + dx²−y² − (dxz + dyz)/2 − dz² is −0.01, with z along the axis of Vzz. These counts move charge from anions to cations, so they compare only between sites with like neighbours, and to about 0.03 electron. A positive imbalance makes Vzz more positive, but uneven p orbitals, which aren't counted, often outweigh it.", "At Se, a coarser mesh of k-points may change the gradient by up to a quarter, or by 0.04 × 10²¹ V/m² where it is small.", "The remaining notes are on the crystal's structure and ground state.", "The magnetic order is undecided, since the lowest states are too close to rank with confidence.", "The gap depends on the order: in r²SCAN+rVV10 and on the same k-points, another state, with opposed spins and no net moment, has a gap of 0.22 eV."]}, "run_times": {"this_property": ["r²SCAN+rVV10 single point with electric field gradients, 2 runs (6 atoms, spin-polarised): 17 s (1,620 k-points) and 42 s (4,032 k-points) on 16 vCPUs (AMD EPYC).", "r²SCAN+rVV10 single point (6 atoms, 768 k-points, spin-polarised): 76 s on 4 vCPUs (Intel Xeon).", "Together these used 21 vCPU-minutes."]}}